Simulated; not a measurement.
{"formula": "Na3TlO2", "space_group": "Pnma", "property": "Seebeck coefficient against doping and temperature", "of": {"carriers": "electrons"}, "method": {"name": "Boltzmann equation at a constant relaxation time, on r²SCAN's bands with spin–orbit coupling", "program": "The DFT code and BoltzTraP2 26.3.1", "known_error": "In our only tests with gaps over 1 eV in r²SCAN, on three oxides and TiCoSb, whose gaps reach 2.2 eV, it fell short of all 14 measured coefficients, typically by a third. Our checks add no k-points between the lines that a note describes, so a value can occasionally be off by several times what they show, above all where many bands cross near an edge, as in a supercell."}, "notes": ["Each mass is that of one parabolic band with as many electrons and the same conductivity or Seebeck coefficient.", "The values without an axis are for grains of all orientations side by side.", "While one sign of carrier conducts, the coefficient depends on how the relaxation time changes with energy, and not on its length. The second set of values has scattering in proportion to the density of states, which in doped crystals missed measurements by more, nearly always falling short, and sometimes had the wrong sign.", "The highest power factor is sought among the dopings of 10¹⁷ to 10²¹ per cm³ that give the coefficient the carriers' own sign, and leave the Fermi level within 0.5 eV of the gap.", "Doping only moves the Fermi level in the static crystal's bands, which is crude at 10²¹ per cm³. Phonon drag and polarons are left out, and whether the crystal can be so doped or so heated isn't calculated.", "The remaining notes are on the crystal's structure and ground state.", "The gap in r²SCAN is typically 20 to 30% too narrow, by our tests."], "structure": {"cell": {"a": 11.419, "b": 6.68, "c": 5.347}, "sites": [["Na", "4c", 0.0769, 0.25, 0.2528], ["Na", "8d", 0.1662, -0.0019, 0.7522], ["Tl", "4c", 0.4093, 0.25, 0.7401], ["O", "4a", 0, 0, 0], ["O", "4c", 0.2427, 0.25, 0.4916]], "relaxed_in": "r²SCAN", "starting_structure": "a measured one from the Crystallography Open Database"}, "values": {"net_doping_per_cm3": [1e+18, 1e+19, 1e+20, 1e+21], "seebeck_coefficient_microvolt_per_K": {"300 K": [-532, -335, -152, -30], "600 K": [-615, -417, -223, -65], "900 K": [-662, -464, -268, -96]}, "seebeck_coefficient_with_scattering_by_density_of_states_microvolt_per_K": {"300 K": [-487, -291, -114, -20], "600 K": [-569, -371, -180, -30], "900 K": [-614, -416, -221, -47]}, "seebeck_coefficient_by_axis_microvolt_per_K": {"a": {"300 K": [-534, -337, -150, -22], "600 K": [-608, -410, -215, -69], "900 K": [-659, -461, -265, -111]}, "b": {"300 K": [-534, -338, -154, -21], "600 K": [-613, -415, -220, -53], "900 K": [-656, -458, -261, -86]}, "c": {"300 K": [-529, -332, -151, -39], "600 K": [-620, -422, -230, -72], "900 K": [-669, -471, -276, -97]}}, "conductivity_over_relaxation_time_1e18_per_ohm_m_s": {"300 K": [0.034, 0.34, 3.4, 25], "600 K": [0.032, 0.32, 3.1, 24], "900 K": [0.028, 0.28, 2.8, 21]}, "conductivity_over_relaxation_time_by_axis_1e18_per_ohm_m_s": {"a": {"300 K": [0.021, 0.21, 2.1, 12], "600 K": [0.019, 0.19, 1.9, 12], "900 K": [0.017, 0.17, 1.6, 12]}, "b": {"300 K": [0.038, 0.38, 3.8, 26], "600 K": [0.035, 0.35, 3.4, 24], "900 K": [0.031, 0.31, 3.0, 21]}, "c": {"300 K": [0.044, 0.44, 4.3, 36], "600 K": [0.041, 0.41, 4.0, 34], "900 K": [0.037, 0.37, 3.7, 31]}}, "fermi_level_above_the_conduction_band_bottom_eV": {"300 K": [-0.1, -0.03, 0.04, 0.25], "600 K": [-0.25, -0.13, 0.01, 0.24], "900 K": [-0.42, -0.24, -0.05, 0.21]}, "conductivity_mass_in_electron_masses": {"300 K": [0.82, 0.82, 0.83, 1.1], "600 K": [0.88, 0.89, 0.91, 1.2], "900 K": [1.0, 1.0, 1.0, 1.3]}, "seebeck_mass_in_electron_masses": {"300 K": [1.3, 1.3, 1.3, 1.0], "600 K": [1.3, 1.3, 1.3, 1.1], "900 K": [1.2, 1.2, 1.2, 1.1]}, "highest_power_factor_over_relaxation_time_1e10_W_per_m_K2_s": {"300 K": 7.8, "600 K": 17, "900 K": 25}, "doping_at_that_power_factor_per_cm3": {"300 K": 1e+20, "600 K": 2e+20, "900 K": 3e+20}, "seebeck_coefficient_at_that_power_factor_microvolt_per_K": {"300 K": -141, "600 K": -163, "900 K": -170}, "gap_of_these_bands_eV": 2.22}, "ground_state": {"method": "r²SCAN", "program": "dft", "energy_above_hull_meV_per_atom": 0, "magnetic_order": "none"}, "notes_on_the_results": {"notes": ["The bands have a gap of 2.22 eV, against a gap of 2.27 eV without spin–orbit coupling.", "Within 0.3 eV of their bottom, the conduction bands have minima at a point near k = (0, 0.28, 0) (2 valleys). Here k is in the reciprocal axes of the conventional cell. Valleys with a barrier of under 15 meV between them count as one. Where two bands cross, the interpolation can make the crossing look like a valley.", "The sums count the calculated bands' states within 1.2 eV of the band edges, with BoltzTraP2's limit on the Fermi function's argument (fd._FD_XMAX) set to 60. For the second set, our script finds the mean squared velocity at each energy in bins of 0.005 meV, on up to eight randomly shifted k-meshes.", "BoltzTraP2 interpolated the bands from 300 k-points that symmetry leaves distinct, and misses further points near the edges by about 1 meV. The crystal's lattice planes lie up to 11.4 Å apart, so each k-point near a band edge was put on a line of 12 across the zone, at right angles to those planes. As a check, the sums were repeated with lines of half as many, and with a Fourier series that is smoother from one line to the next, each time with other random shifts. That changes the given tables of Seebeck coefficients and conductivities by 3% or less, with a coefficient's size taken as at least 86 μV/K and at most 500."]}, "run_times": {"this_property": ["r²SCAN+SOC single point with band energies, 3 runs (24 atoms, 24 k-points): from 13 s (bands at 9 k-points) to 86 s (bands at 145 k-points) on 16 vCPUs (AMD EPYC), summing to 2.0 min.", "r²SCAN+SOC single point with band energies (24 atoms, 24 k-points, bands at 164 k-points): 3.1 min on 16 vCPUs (Intel Xeon).", "BoltzTraP2, band interpolation and Boltzmann transport, 3 runs (24 atoms, 15 bands): from 12 s (300 irreducible k-points) to 14 s (166 irreducible k-points) on 4 vCPUs (AMD EPYC), summing to 39 s.", "BoltzTraP2, band interpolation and search for valleys (24 atoms, 15 bands, 142 irreducible k-points): 2 s on 4 vCPUs (Intel Xeon).", "Together these used 85 vCPU-minutes."]}}